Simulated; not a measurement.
{"formula": "SiO2", "space_group": "Cc", "property": "point defect", "of": {"defect": "B on Si's site", "site": ["Si", "4a", 0, 0.1262, 0]}, "method": {"name": "HSE06 supercell at one k-point, with the atoms held where r²SCAN left them after a search in PBEsol, and corrected for its size", "program": "VASP 6.6.1, with our DFT code for the band gap and the permittivities, and pydefect 0.10.1 for the correction", "known_error": "Only two deep acceptors' levels were checked, which were 0.06 and 0.13 eV deeper than measured; it binds localised holes less deeply than our study in r²SCAN, by up to 2 eV in the widest gaps."}, "notes": ["Charges from +1 to −1 were calculated, in a supercell of 48 atoms whose images lie 9.6 Å apart. There, at one mean-value k-point, away from Γ, VASP relaxed eleven defect structures with PBEsol, and then, with r²SCAN, the best at each charge that the defect held. A relaxation stops, often at its first step in the second functional, once it is predicted to gain under 4 meV more in the first or 8 meV in the second, and that gain is counted. One that runs out of steps may have up to 50 meV left. The size correction (after Kumagai and Oba) uses a static permittivity of 3.7 to 3.9 by axis. Of two sites it is on the one that is lowest at a charge of −1, by 0.08 eV in PBEsol. Its other charges were started only there, and on another site its levels may differ.", "Only the nearest neighbours are listed, so longer bonds may be left out.", "The remaining notes are on the crystal's structure and ground state.", "The gap in r²SCAN is typically 20 to 30% too narrow, by our tests."], "caution": "Some of these results are doubtful; see the notes after them.", "values": {"host_band_gap_eV": 7.5, "stable_charges": [0, -1], "further_charges_may_be_stable": true, "transition_levels": [{"charges": "0/-1", "above_valence_band_eV": 1.88, "below_conduction_band_eV": 5.62}]}, "structure": {"cell": {"a": 5.053, "b": 8.613, "c": 8.282, "beta": 91.94}, "sites": [["Si", "4a", 0, 0.1262, 0], ["Si", "4a", 0.0026, 0.2096, 0.6257], ["O", "4a", 0.2995, 0.1562, 0.0661], ["O", "4a", 0.301, 0.2705, 0.6041], ["O", "4a", 0.4402, 0.4433, 0.0183], ["O", "4a", 0.4624, 0.328, 0.313]], "relaxed_in": "r²SCAN", "starting_structure": "a calculated one from the Materials Project"}, "ground_state": {"method": "r²SCAN", "program": "our DFT code", "energy_above_hull_meV_per_atom": 8, "magnetic_order": "none"}, "notes_on_the_results": {"notes": ["VASP then ran HSE06 on two of the defect's structures and on the perfect cell, with the atoms held. Those are the states that were stable in r²SCAN or might become so, and the hybrid hasn't tested any other charge. The valence-band top is the perfect cell's highest level, moved by r²SCAN's step from its k-point to the true top, and the gap of 7.5 eV is HSE06's by our DFT code.", "As the Fermi level rises through the gap, the defect's charge goes from 0 to −1. (0/−1) lies 1.88 eV above the valence-band top and 5.62 eV below the conduction-band bottom. No positive state was found to be stable in the gap (but no starting structure put a second hole into the first one's distortion).", "Counting from the valence-band top, the study from r²SCAN's energies, in the same gap, has (0/−1) at 3.16 eV. That study's energy at a charge of 0 isn't plain r²SCAN's, whose self-interaction tends to spread a carrier. The trapped hole's energy is taken from its orbital, as calculated in the same structure without that carrier.", "At a charge of −1, it has 4 O at 1.47 Å, where Si had 4 O at 1.61 Å. At a charge of 0, with one unpaired electron and 66% of the atoms' spin on one O, it has 4 O at 1.41 to 1.62 Å, where Si had 4 O at 1.61 Å, and lies 0.4 Å off the site.", "With self-interaction taken out, the study in r²SCAN traps a hole 3.16 eV from the valence-band top, at a charge of 0. Methods can differ by half an eV or more on such a carrier, even on one structure.", "At a charge of +1 at least one starting structure didn't settle, or rearranged the whole cell, and is left out.", "HSE06 often makes so wide a gap too narrow, by a few tenths of an eV or, in the widest, by over 2 eV, so levels may lie further from one edge or both than is given, and one just inside the true gap may be missed.", "The remaining notes are on the crystal's structure and ground state.", "The crystal lies 8 meV per atom above another structure of this formula, a measured one (COD 9005017) in space group P3_221."]}, "run_times": {"this_property": ["Our DFT code, r²SCAN single point (12 atoms, 48 k-points): 7 s on 4 vCPUs (AMD EPYC).", "Our DFT code, HSE06 single point with band energies (12 atoms, 30 k-points, bands at 1 k-point): 33 s on 16 vCPUs (AMD EPYC).", "Our DFT code, r²SCAN single point with band energies (12 atoms, 108 k-points, bands at 4 k-points): 13 s on 4 vCPUs (AMD EPYC).", "Our DFT code, r²SCAN DFPT Γ-point phonons, permittivity and Born charges with their ground state (12 atoms, 48 k-points, further k-points of its own for the field's response): 19 s on 16 vCPUs (AMD EPYC).", "pydefect, finite-size charge corrections, 20 runs: 2 to 4 s each on 4 vCPUs, summing to 47 s.", "Its runs, timed or not, include those on the perfect crystal, and the semilocal search for the defect's structures."]}}